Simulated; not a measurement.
{"formula": "Y2V2O7", "space_group": "Fd-3m", "property": "core-level binding energy in X-ray photoemission", "of": {"line": "Y 3d5/2"}, "method": {"name": "HSE06 without the valence electrons' spin–orbit coupling, with a core electron taken out of one atom in a supercell of 88 atoms, and the valence electrons relaxed (ΔSCF)", "program": "dft", "known_error": "In our tests without moments, this calculation in HSE06 put 15 measured lines of elements past Ti too low by 0.4 to 2.8 eV, so only differences between one element's crystals should be set against measurements."}, "notes": ["The spins were started in the crystal's ferromagnetic order, but without its U.", "Counted from the valence band's top, an energy tells as much of that top as of the atom's charge, and a spectrum that is counted from the Fermi level would lie higher.", "The energies are the calculation's own, with no measured line to set their scale. In the supercell, the DFT code's search for a lower state of the electrons was off. Satellites, vibrations and surfaces are left out.", "The remaining notes are on the crystal's structure and ground state.", "r²SCAN+U can choose the wrong magnetic order, or give one to a crystal that really has none.", "A U can give moments to a compound with one d electron that really has none, as it does the metal SrVO₃, and VO₂, whose ions really pair."], "caution": "Some of these results are doubtful; see the notes after them.", "structure": {"origin_choice": 2, "cell": {"a": 10.002}, "sites": [["Y", "16c", 0, 0, 0], ["V", "16d", 0.5, 0.5, 0.5], ["O", "8a", 0.125, 0.125, 0.125], ["O", "48f", 0.4201, 0.125, 0.125]], "relaxed_in": "r²SCAN+U (U = 1 eV on V)", "starting_structure": "a calculated one from the Materials Project"}, "values": {"binding_energy_from_the_valence_band_top_eV": null, "counted_from": "the valence band's top"}, "ground_state": {"method": "r²SCAN+U", "program": "dft", "energy_above_hull_meV_per_atom": 40, "magnetic_order": "ferromagnetic"}, "notes_on_the_results": {"notes": ["The hole leaves the supercell charged, and the permittivity with which that is corrected for couldn't be calculated. So the energies are too low, by up to about 1.5 eV in a supercell of the usual size, and aren't counted as this crystal's values. The range over the sites needs no such correction.", "These are the figures that aren't counted. Y 153.99 eV.", "The remaining notes are on the crystal's structure and ground state.", "Learned potentials relaxed some other structures of this formula and put them higher, and DFT didn't calculate them, so one may still be lower."]}, "run_times": {"this_property": ["HSE06 single point (22 atoms, 32 k-points, spin-polarised): 76 s on 16 vCPUs (AMD EPYC).", "PBEsol+U DFPT permittivity and Born charges with their ground state, stopped by an error (22 atoms, 5×5×5 k-mesh, spin-polarised): 13 s on 16 vCPUs (AMD EPYC).", "HSE06 ΔSCF core-level binding energy from a ground state and a core-hole run (88 atoms, 2×2×2 k-mesh, spin-polarised): 48 min on 32 vCPUs (AMD EPYC).", "r²SCAN+U single point, 2 runs (22 atoms, spin-polarised): 9 s (32 k-points) and 10 s (108 k-points) on 4 vCPUs (AMD EPYC).", "r²SCAN single point (22 atoms, 32 k-points, spin-polarised): 11 s on 4 vCPUs (AMD EPYC).", "r²SCAN ΔSCF core-level binding energy from a ground state and a core-hole run (88 atoms, 3×3×3 k-mesh, spin-polarised): 2.9 min on 16 vCPUs (AMD EPYC).", "Together these used 27 vCPU-hours."]}}